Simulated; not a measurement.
{"material": "LaRh₂ on ZnO(0001)", "family": "contacts to zinc oxide and gallium oxide", "design": {"semiconductor": "ZnO", "face": "(0001)", "contact": "LaRh2"}, "name": "LaRh₂ on ZnO(0001)", "semiconductor": "ZnO", "semiconductor_face": "(0001)", "contact": "LaRh2", "contact_structure": "relaxed from COD 1539384", "contact_space_group": "Fd-3m", "spin": "none, so any magnetic order is left out", "terminating_element": null, "segregated_element": null, "method": "Periodic cells of alternating semiconductor and contact, each with two interfaces and its own orientation of the contact, which takes the strain. The learned potential PET-MAD chose each cell's endings and arrangement. Our DFT code then relaxed all but the semiconductor's middle in r²SCAN (PAW, 480 eV). A barrier joins r²SCAN's Fermi level to the bulk's HSE06 band edges through the electrostatic potential in that middle, with spin–orbit coupling in the valence edge. It is the named face's, and the interface energy is the mean of that face's and the opposite one's. The interface energy is against the bulk semiconductor and the strained contact, whose strain energy is the learned potential's, at the chemical potentials given, which are in the middle of any range that is left free, and against the pure element for any added atoms. That with no reservoir has each cell at the potentials that favour it least, of those that the two crystals allow. A relaxation has settled once its forces are under 0.12 eV/Å and the next step promises under 0.03 eV, or once they are under 0.35 eV/Å and two steps have gained under 0.03 eV.", "check_against_measurements": {"summary": "This method failed its comparison with measurements on such contacts. Against published electron barriers of 28 contacts on ZnO and β-Ga₂O₃, it was 0.57 eV off (root mean square), and 0.28 eV too low on average. The difference between two contacts was 0.75 eV off, which is worse than the 0.25 eV of predicting none, as it makes barriers vary with the metal far more than measured ones do. Compounds and interface energies are unchecked. That comparison came before the search was made to favour stoichiometric faces, and a rerun of most of its cases was still worse than predicting none. The calculated gaps of ZnO and β-Ga₂O₃ are only 2.50 and 4.19 eV, against a measured 3.35 (as quoted in Allen's thesis, University of Canterbury, 2008) and 4.88 (as quoted by Mock et al., Physical Review B 96, 245205, 2017), so hole barriers are probably too low. So these values are this method's, and aren't known to be a real contact's.", "properties": {}}, "notes": ["on this polar face the barrier is rough, as the potential's slope in the semiconductor's middle is followed in a straight line to the face", "every interface is clean and at 0 K; the search lets the outer 3 to 4 Å of each crystal mix, which for a reactive metal can take up most or all of the contact, as that may be only 11 Å thick", "the search is short and can miss the lowest arrangement, and the barriers have no image lowering or band bending", "the k-mesh is shifted to leave out the zone's centre, so states at a band's very edge aren't sampled; a negative barrier means that the Fermi level lies in the band, and its size is rough", "VASP supplied the band edges' small steps from the k-mesh to the true extrema, and the spin–orbit shift", "in choosing the cells, any more or less O than a stoichiometric face has was priced at whichever end of the semiconductor's range of chemical potentials favours it least", "the search could add or remove outer atoms, so the element that meets the contact needn't be the one that usually ends this face"], "caution": "Some of these results are doubtful; see the notes after them.", "electron_barrier_eV": -0.28, "hole_barrier_eV": 2.78, "hse06_band_gap_eV": 2.5, "interface_energy_J_per_m2": -2.93, "interface_energy_with_no_reservoir_J_per_m2": -0.03, "values_are": "means over the cells", "cells_without_a_result": 0, "barrier_standard_error_eV": 0.27, "barrier_standard_error_is": "from the 0.27 eV by which such a contact's cells usually scatter", "chemical_potentials_against_the_elements_eV": {"Zn": -1.64, "O": -1.64, "La": -1.1, "Rh": -0.55}, "cells": [{"contact_face": "(111)", "contact_strains_percent": [3.7, 3.7], "area_angstrom2": 27.3, "formula": "La11O26Rh13Zn23", "electron_barrier_eV": -0.28, "hole_barrier_eV": 2.78, "interface_energy_J_per_m2": -2.93, "rough_electron_barrier_at_the_opposite_face_eV": 0.17, "depth_of_the_deepest_atom_whose_bonding_differs_from_the_bulks_angstrom": 5.8, "k_mesh": [6, 6, 1], "largest_force_eV_per_angstrom": 0.03, "relaxation_settled": true, "thickest_mixed_layer_angstrom": 2.5, "contact_atoms": 24, "contact_atoms_over_3.6_angstrom_from_the_semiconductors": 15, "structure_from_the_learned_potential": {"lattice_angstrom": [[0.0, 5.61, 0.0], [-4.858, -2.805, 0.0], [-0.572, -0.369, 40.63]], "species": ["Rh", "Rh", "Rh", "La", "Rh", "La", "O", "O", "O", "La", "Zn", "Zn", "O", "O", "O", "Zn", "Zn", "Zn", "O", "O", "O", "Zn", "Zn", "Zn", "O", "O", "O", "Zn", "Zn", "Zn", "O", "O", "O", "Zn", "Zn", "Zn", "O", "O", "O", "Zn", "Zn", "Zn", "O", "O", "O", "Zn", "Zn", "Zn", "Zn", "Zn", "Zn", "O", "O", "La", "O", "La", "O", "O", "La", "Rh", "La", "Rh", "Rh", "Rh", "La", "Rh", "La", "Rh", "Rh", "Rh", "La", "Rh", "La"], "cartesian_positions_angstrom": [[-3.138, 3.021, -16.083], [-3.187, 0.216, -16.039], [-0.78, 4.385, -15.958], [-0.604, 1.499, -14.464], [-3.933, 1.709, -13.95], [-1.941, 4.226, -12.824], [-2.223, 1.801, -12.729], [-3.218, -0.852, -10.912], [-0.744, 3.41, -10.836], [-3.437, 1.564, -10.689], [-0.217, 1.565, -10.191], [-1.464, -0.605, -9.908], [-3.246, 1.858, -8.283], [-4.846, -0.918, -8.178], [-1.628, 4.674, -8.016], [-1.632, 2.767, -7.537], [-4.809, 2.83, -7.493], [-3.275, 0.02, -7.48], [-3.244, 0.008, -5.524], [0.01, 0.003, -5.536], [-1.624, 2.794, -5.559], [-0.009, 1.873, -4.897], [-1.618, 4.666, -4.916], [-3.234, 1.874, -4.89], [0.0, 1.87, -2.929], [-1.619, 4.675, -2.929], [-3.239, 1.87, -2.929], [-3.239, 0.0, -2.296], [0.0, 0.0, -2.296], [-1.619, 2.805, -2.296], [-3.239, 0.0, -0.316], [0.0, 0.0, -0.316], [-1.619, 2.805, -0.316], [0.0, 1.87, 0.316], [-1.619, 4.675, 0.316], [-3.239, 1.87, 0.316], [0.0, 1.87, 2.296], [-1.619, 4.675, 2.296], [-3.239, 1.87, 2.296], [-3.239, 0.0, 2.929], [0.0, 0.0, 2.929], [-1.619, 2.805, 2.929], [-3.228, -0.023, 4.914], [-0.0, 0.022, 4.877], [-1.631, 2.818, 4.979], [0.051, 1.836, 5.586], [-1.595, 4.789, 5.688], [-3.314, 1.841, 5.612], [-1.6, 2.837, 7.283], [-4.202, 1.359, 7.874], [-1.411, 0.471, 8.115], [-3.166, 0.257, 9.203], [-0.062, -0.258, 9.429], [-2.955, -1.848, 10.003], [-1.388, 2.446, 11.09], [-4.421, 0.981, 11.148], [-2.617, -0.42, 11.998], [-4.157, 2.903, 12.469], [-1.323, 1.209, 13.051], [-4.584, 1.378, 14.002], [-2.931, -1.498, 14.184], [-0.52, 2.619, 15.906], [-2.936, 1.22, 16.005], [-0.556, -0.124, 16.071], [-2.988, -1.573, 17.584], [-1.372, 1.257, 18.163], [-4.605, 1.241, 18.629], [-4.596, -1.526, 20.285], [-2.183, 2.697, 20.283], [-2.179, -0.126, 20.287], [-4.644, 1.291, 21.96], [-3.016, -1.511, 22.438], [-1.411, 1.286, 22.887]]}, "structure_relaxed_in_r2scan": {"lattice_angstrom": [[0.0, 5.61, 0.0], [-4.858, -2.805, 0.0], [-0.534, -0.351, 40.575]], "species": ["Rh", "Rh", "Rh", "La", "Rh", "La", "O", "O", "O", "La", "Zn", "Zn", "O", "O", "O", "Zn", "Zn", "Zn", "O", "O", "O", "Zn", "Zn", "Zn", "O", "O", "O", "Zn", "Zn", "Zn", "O", "O", "O", "Zn", "Zn", "Zn", "O", "O", "O", "Zn", "Zn", "Zn", "O", "O", "O", "Zn", "Zn", "Zn", "Zn", "Zn", "Zn", "O", "O", "La", "O", "La", "O", "O", "La", "Rh", "La", "Rh", "Rh", "Rh", "La", "Rh", "La", "Rh", "Rh", "Rh", "La", "Rh", "La"], "cartesian_positions_angstrom": [[-3.163, 2.979, -16.088], [-3.198, 0.156, -16.026], [-0.796, 4.345, -16.026], [-0.637, 1.447, -14.489], [-4.032, 1.706, -13.936], [-1.937, 4.192, -12.802], [-2.25, 1.772, -12.758], [-3.203, -0.837, -10.901], [-0.75, 3.403, -10.827], [-3.429, 1.569, -10.706], [-0.207, 1.574, -10.169], [-1.439, -0.584, -9.899], [-3.242, 1.865, -8.275], [-4.839, -0.908, -8.139], [-1.624, 4.679, -7.998], [-1.632, 2.771, -7.541], [-4.807, 2.833, -7.501], [-3.262, 0.036, -7.482], [-3.241, 0.014, -5.516], [0.016, 0.006, -5.532], [-1.622, 2.799, -5.551], [-0.004, 1.878, -4.906], [-1.613, 4.673, -4.924], [-3.23, 1.88, -4.892], [0.0, 1.87, -2.929], [-1.619, 4.675, -2.929], [-3.239, 1.87, -2.929], [-3.239, 0.0, -2.296], [0.0, 0.0, -2.296], [-1.619, 2.805, -2.296], [-3.239, 0.0, -0.316], [0.0, 0.0, -0.316], [-1.619, 2.805, -0.316], [0.0, 1.87, 0.316], [-1.619, 4.675, 0.316], [-3.239, 1.87, 0.316], [0.0, 1.87, 2.296], [-1.619, 4.675, 2.296], [-3.239, 1.87, 2.296], [-3.239, 0.0, 2.929], [0.0, 0.0, 2.929], [-1.619, 2.805, 2.929], [-3.228, -0.002, 4.906], [-0.021, 0.025, 4.875], [-1.63, 2.827, 4.947], [0.048, 1.849, 5.556], [-1.612, 4.788, 5.713], [-3.317, 1.867, 5.606], [-1.588, 2.792, 7.243], [-4.205, 1.326, 7.861], [-1.41, 0.441, 8.099], [-3.135, 0.276, 9.198], [-0.066, -0.288, 9.399], [-2.989, -1.83, 9.999], [-1.391, 2.442, 11.041], [-4.442, 1.005, 11.176], [-2.591, -0.419, 11.995], [-4.145, 2.966, 12.461], [-1.338, 1.211, 12.999], [-4.654, 1.315, 13.955], [-2.939, -1.515, 14.2], [-0.507, 2.594, 15.938], [-2.935, 1.194, 15.976], [-0.523, -0.17, 16.067], [-2.972, -1.631, 17.591], [-1.376, 1.216, 18.117], [-4.591, 1.192, 18.634], [-4.601, -1.564, 20.244], [-2.18, 2.66, 20.265], [-2.182, -0.17, 20.254], [-4.646, 1.265, 21.917], [-3.024, -1.528, 22.408], [-1.394, 1.264, 22.826]]}}], "notes_on_the_results": {"notes": ["in cell 1 one or more of the contact's atoms have at least four O neighbours, as in their oxide, which the mixed layer's thickness can miss; the barrier is that of this reacted interface", "in cell 1 the two interfaces together hold much more O than the semiconductor's formula gives, as the search could add and remove atoms; a real contact with less O to draw on could have another barrier", "at electron barriers under 0.37 eV the Fermi level is inside r²SCAN's own conduction band, whose electrons may hold the barrier up", "in its cell the two crystals have mixed, so the interface isn't abrupt: the barrier there is that of the mixed layer found, and not of the contact's own crystal and face, and the interface energy includes the heat of that reaction, as far as this thin cell and short search let it go", "the search could add or remove atoms at the chemical potentials given, as if from a reservoir, and the interface energy includes what that gained; had the two crystals been their only source, with pure elements left over, the same cells would give −0.03 J/m², or less if those elements reacted in turn"]}, "run_times": ["structure search with the learned potential PET-MAD (73 atoms): 428 s on 16 vCPUs (AMD EPYC).", "r²SCAN relaxation in our DFT code (73 atoms): 170 s on 16 vCPUs (AMD EPYC).", "r²SCAN single point in our DFT code (73 atoms): 174 s on 16 vCPUs (AMD EPYC)."]}